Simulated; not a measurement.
{"material": "amorphous Fe₆₉Ni₁₆B₁₅", "nominal_atomic_percent": {"B": 15.0, "Fe": 69.0, "Ni": 16.0}, "how_its_cells_were_made": "The learned potential PET-OMat-S 1.0 cooled 4 melts of about 100 atoms (starting temperature 2500 to 2700 K) at 69 to 74 K/ps, with its pressure corrected to DFT's, to 45% of their starting temperature, and then to 300 K in a few ps. VASP, in r²SCAN at one k-point, with collinear spin from a ferromagnetic start, then relaxed each glass's atoms and volume at 0 K. So fast a quench leaves more disorder than a real glass has, and the composition may really crystallise or unmix.", "cell": "Number 1 of 4. One cell's values scatter about the glass's.", "atoms_in_the_cell": {"B": 14, "Fe": 67, "Ni": 16}, "structure": {"method": "A learned potential's quench, relaxed in r²SCAN by VASP.", "cubic_cell_side_angstrom": 10.171, "positions_angstrom": {"B": [[6.47, 0.98, 9.46], [2.12, 6.76, 6.77], [7.79, 6.32, 9.26], [2.13, 6.54, 3.57], [9.05, 0.76, 4.04], [5.96, 9.04, 2.96], [0.47, 0.43, 10.05], [10.0, 4.32, 5.07], [4.82, 8.52, 8.29], [3.64, 2.49, 9.41], [3.08, 0.54, 6.86], [4.63, 4.66, 6.85], [8.46, 7.0, 2.77], [4.91, 7.56, 5.21]], "Fe": [[2.31, 1.42, 5.05], [3.77, 9.67, 3.96], [0.17, 7.68, 6.76], [0.43, 8.8, 9.0], [0.01, 5.34, 2.9], [10.0, 2.37, 9.88], [6.84, 7.44, 4.09], [4.42, 9.35, 1.57], [6.44, 7.75, 6.71], [5.94, 3.19, 1.9], [3.66, 3.62, 1.03], [0.65, 9.96, 3.97], [8.33, 9.16, 3.05], [2.53, 5.74, 1.64], [5.92, 6.94, 9.21], [9.63, 1.21, 1.82], [2.52, 8.0, 5.14], [6.48, 7.57, 1.56], [5.64, 2.87, 9.06], [6.04, 9.18, 9.77], [0.2, 7.67, 3.59], [2.17, 1.59, 0.39], [4.76, 1.26, 5.59], [1.62, 1.05, 8.26], [8.67, 9.22, 5.6], [1.96, 6.39, 8.86], [6.96, 5.39, 2.78], [7.71, 1.85, 3.01], [3.5, 2.57, 7.38], [2.62, 8.64, 7.83], [9.85, 1.68, 5.75], [2.29, 8.3, 2.42], [1.26, 3.27, 1.69], [3.74, 7.5, 10.12], [4.27, 6.76, 7.25], [3.69, 2.3, 3.12], [5.96, 3.04, 6.66], [6.66, 0.08, 7.47], [2.18, 4.31, 3.64], [6.44, 5.05, 7.87], [6.71, 4.79, 0.19], [8.58, 8.24, 0.62], [6.93, 0.16, 1.43], [8.5, 0.22, 9.79], [8.67, 4.3, 9.05], [1.93, 3.66, 9.07], [0.28, 5.19, 7.3], [4.83, 1.38, 0.68], [6.2, 9.48, 4.98], [7.83, 2.15, 8.06], [1.19, 9.81, 6.28], [0.25, 2.56, 3.67], [8.23, 3.86, 4.13], [7.47, 1.35, 5.47], [8.88, 3.69, 1.7], [2.41, 9.45, 0.09], [8.26, 6.33, 7.15], [0.47, 4.93, 0.24], [4.15, 4.86, 9.08], [3.6, 5.91, 5.07], [8.76, 6.17, 4.85], [4.38, 9.2, 6.41], [6.07, 5.42, 5.32], [9.39, 0.32, 7.63], [7.57, 2.34, 0.37], [4.46, 7.23, 3.13], [4.34, 0.48, 8.59]], "Ni": [[2.17, 0.63, 2.46], [0.03, 2.91, 7.7], [9.7, 6.64, 9.08], [1.11, 5.9, 5.18], [0.98, 7.23, 0.71], [8.35, 3.98, 6.46], [2.69, 4.86, 7.04], [3.89, 3.55, 5.26], [0.34, 9.33, 1.48], [8.14, 8.38, 8.35], [5.58, 0.89, 3.23], [4.55, 4.7, 3.21], [5.99, 3.08, 4.26], [8.62, 5.98, 1.02], [4.88, 5.74, 1.14], [1.43, 3.43, 5.78]]}}, "density": {"method": "The volume that VASP's r²SCAN gave after the learned potential's quench.", "known_error": "Against 31 measured amorphous metals it was 3% high on average, and its root-mean-square error in a change was 9%.", "g_per_cm3": 7.63}}